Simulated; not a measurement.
{"formula": "V4AlC2", "space_group": "Cmcm", "property": "optical response and colour of a metal", "method": {"name": "r²SCAN", "program": "dft", "known_error": "In our tests on 21 metals, its reflectance near 633 nm missed the measured one by 4 percentage points in the median, but by 19 to 28 in copper, TiN and AuAl₂, and in an earlier test by 38 in VN."}, "notes": ["The spectrum is that of independent particles, without local fields or spin–orbit coupling. The free electrons' damping isn't calculated, but taken as 0.1 eV. The transitions between bands are smeared by 0.1 eV, and their lifetimes, which would smooth peaks and dips, are left out.", "A reflectance is a flat surface's at normal incidence, and the colour is that of its mirror reflection in daylight. They and ε are means over polarisations. The film is free-standing and has that mean ε, and the sunlight is AM1.5G. The sphere is far smaller than the wavelength, and a value for a range is a mean over photon energy.", "The lowest plasmon is taken as the first energy at which ε₁ rises through zero with an ε₂ under 2, or under 5 if that zero is sharp. The strongest peak of energy loss can lie far higher. Over 8 eV ε₁ often grazes zero, so the plasmon can be many eV wide, and another zero could have counted. Its energy hasn't been tested against measurement."], "structure": {"cell": {"a": 3.034, "b": 9.915, "c": 10.487}, "sites": [["V", "4a", 0, 0, 0], ["V", "4c", 0, 0.4067, 0.25], ["V", "8f", 0, 0.2563, 0.6041], ["Al", "4c", 0, 0.1085, 0.25], ["C", "8f", 0, 0.3656, 0.0593]], "relaxed_in": "r²SCAN", "starting_structure": "a calculated one from the Alexandria database"}, "values": {"unscreened_plasma_energy_of_free_electrons_eV": 3.07, "least_unscreened_plasma_energy_over_polarisations_eV": 2.08, "polarisation_of_plasmon_and_onset": "along a", "lowest_plasmon_eV": 22.63, "interband_onset_eV": null, "reflectance_percent": {"450 nm": 52, "550 nm": 52, "633 nm": 51, "650 nm": 51}, "permittivity_at_633_nm": {"ε1": 6.2, "ε2": 22}, "interband_ε2": {"0.5 eV": 64, "0.75 eV": 39, "1 eV": 31, "1.25 eV": 29, "1.5 eV": 23, "2 eV": 22, "3 eV": 16, "5 eV": 11}, "colour_CIELAB": {"L*": 77, "a*": -1, "b*": 1, "C*": 1}, "sunlight_absorbed_by_an_opaque_piece_percent": 44, "daylight_through_a_10_nm_film_percent": 20, "width_of_hyperbolic_range_eV": 0.0, "absorption_of_a_small_sphere_in_water_um2_per_um3": {"400 to 700 nm": 13, "700 to 1350 nm": 5.1}, "mean_interband_ε2_from_800_to_2500_nm": 35}, "ground_state": {"method": "r²SCAN", "program": "dft", "energy_above_hull_meV_per_atom": 101, "magnetic_order": "none"}, "notes_on_the_results": {"notes": ["The free electrons' plasma energy is 3.07 eV (3.9 along a, 2.1 along b and 2.9 along c). The plasmon is given for light polarised along a, where the crystal conducts best. That polarisation's ε₁ first rises through zero at 1.09 eV, but with an ε₂ of 29 that is too damped to count as a plasmon. The lowest zero that is sharp, or has little loss, is the plasmon at 22.63 eV.", "For light polarised along a, the ε₂ of the transitions between bands is already over 1 at 0.3 eV, the lowest energy that is looked at, so no onset is given. A clear window, in which it stays under 1 just above the plasmon, is looked for only where the plasmon lies under 5 eV.", "At 633 nm, depending on the polarisation, it reflects 50% along a, 50% along b and 55% along c, a contrast of 5 points.", "The absorption of a small sphere of it in water has no strong, clear peak between 0.5 and 5 eV, but rises to 44 μm² per μm³ by 5 eV. The sphere's plasmon needs ε₁ near −3.5 and a small ε₂.", "From 3.73 eV to 5.79 eV, ε₁ is negative for one polarisation and positive for another, and that is the widest of several such stretches. But to count as hyperbolic it has to be larger in size than ε₂ in both, and no such range is 0.05 eV wide. Within that stretch it comes nearest at 4.04 eV, where ε is 2.9 + 13i along a, −3.4 + 13i along b and 0.97 + 9.6i along c."]}, "run_times": {"this_property": ["r²SCAN single point with independent-particle optics (14 atoms, 450 k-points, 92 empty bands): 43 min on 4 vCPUs (AMD EPYC)."]}}